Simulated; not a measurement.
{"material": "amorphous Si₄₉Na₃₁Ge₁₄Al₆ oxide", "family": "silicate glasses and oxynitrides", "design": {"base": "Si", "second": "Al", "second_percent": 6, "third": "Ge", "third_percent": 14, "fourth": "Na", "fourth_percent": 31, "nitrogen": 0}, "nominal_atomic_percent": {"Al": 2.4, "Ge": 5.59, "Na": 12.38, "O": 60.08, "Si": 19.56}, "method": "One cell of this glass, which learned potentials quenched from the melt and DFT then relaxed. One cell's values scatter about the glass's. Springs kept the hot anions from pairing. So fast a quench leaves more disorder than a real glass has, and the composition may really crystallise or unmix. VASP then calculated the cells in r²SCAN+rVV10 at one k-point, without spin. A cell counts as relaxed if no force is over 0.15 eV/Å. A learned potential proposes how the ions follow a strain or a field, and directions in which it slides are pinned. That can leave one cell's modulus a fifth too high. The moduli are Voigt's averages, an upper bound. Neighbours are counted within 1.32 times the cation's usual distance to its three nearest anions, and their means are over the cations. The mean bond length averages each kind of bond's median. The formation energy is from the elements' crystals and molecules, whose runs had their own cutoff and k-meshes, with no correction. The electrons' responses are plain r²SCAN's. The spectrum is of independent electrons on a finer mesh, with the empty bands raised by HSE06's shift. Tauc's line is fitted where α is 30,000 to 200,000 per cm, and no gap is given where it ends well below the cells' lowest transitions. The index is at 633 nm, from ε∞ in a finite field, with that spectrum's dispersion.", "check_against_measurements": {"summary": "Against measurements on dense films and bulk glasses of oxides and oxynitrides, this method's mean error, and its root-mean-square error in a change, were: density 1% low and 5% (45 cases); Young's modulus 18% low and 21% (29 cases); index 1% high and 3% (34 cases); dielectric constant κ 3% low and 37% (76 cases); Tauc gap 13% low and 23% (31 cases, and 1 with no value). Over amorphous materials of all sorts, they were 1% high and 2% for 50 bond lengths, and 1% high and 13% for 53 coordination numbers. No formation energy or thermal conductivity was compared.", "properties": {"density": {"bar": "met", "least_change_taken_as_resolved": "12%"}, "Young's modulus": {"bar": "missed, with an error in a change of 21% (23% among films), against a bar of 11% and 64% for predicting no change", "least_change_taken_as_resolved": "26%"}, "refractive index": {"bar": "missed, with an error in a change of 4.1% among films, against a bar of 3.5% and 19% for predicting no change", "least_change_taken_as_resolved": "7%"}, "dielectric constant κ": {"bar": "missed, with an error in a change of 37% (45% among films), against a bar of 15% and 90% for predicting no change", "least_change_taken_as_resolved": "57%"}, "Tauc gap": {"bar": "missed, with an error in a change of 23%, against a bar of 9% and 39% for predicting no change", "least_change_taken_as_resolved": "26%"}, "mean bond length": {"bar": "missed, with an error in a change of 2.7% among films, against a bar of 2% and 22% for predicting no change", "least_change_taken_as_resolved": "4%"}, "mean coordination number": {"bar": "missed, with an error in a change of 13% (15% among films), against a bar of 10% and 69% for predicting no change", "least_change_taken_as_resolved": "17%"}}}, "atoms_in_the_cell": {"Al": 2, "Ge": 6, "Na": 12, "O": 59, "Si": 19}, "density_g_per_cm3": 2.688, "youngs_modulus_gpa": 62.267, "mean_coordination": 4.462, "mean_bond_length_angstrom": 1.952, "formation_energy_ev_per_atom": -2.617, "bulk_modulus_gpa": 42.751, "shear_modulus_gpa": 24.763, "failures": [], "structure_from_the_learned_potential": {"cubic_cell_side_angstrom": 11.156, "positions_angstrom": {"Al": [[7.539, 9.913, 9.096], [10.354, 3.528, 7.296]], "Ge": [[10.42, 3.998, 1.639], [2.969, 0.897, 0.616], [6.583, 10.937, 6.092], [8.767, 0.973, 8.426], [1.591, 2.481, 3.123], [4.455, 3.454, 6.674]], "Na": [[2.345, 7.54, 2.104], [1.91, 2.315, 9.285], [1.658, 10.658, 3.833], [5.787, 7.49, 4.111], [4.104, 4.195, 1.473], [3.638, 0.098, 8.374], [6.308, 1.37, 3.391], [7.278, 4.703, 1.181], [5.439, 7.083, 0.861], [9.818, 0.83, 5.184], [10.456, 8.416, 4.887], [5.875, 2.199, 10.11]], "O": [[8.21, 6.933, 6.559], [10.887, 7.868, 8.544], [9.745, 5.558, 1.856], [7.626, 0.598, 5.06], [6.594, 10.248, 10.521], [9.298, 6.391, 4.319], [9.559, 1.914, 7.262], [1.537, 9.697, 8.15], [2.2, 7.41, 9.265], [1.21, 0.955, 7.319], [4.171, 10.585, 3.915], [3.243, 6.254, 0.363], [8.942, 3.238, 1.002], [4.212, 5.868, 9.055], [4.779, 5.328, 3.942], [1.652, 1.653, 4.718], [9.172, 10.622, 9.19], [11.089, 10.287, 5.919], [9.586, 8.276, 10.911], [8.324, 9.94, 1.347], [0.409, 3.806, 0.336], [7.382, 6.682, 2.346], [8.285, 2.076, 9.76], [3.256, 10.549, 1.477], [3.86, 1.328, 10.388], [4.516, 8.382, 2.364], [7.193, 0.104, 7.845], [4.862, 0.09, 6.458], [2.641, 10.425, 5.965], [3.194, 2.288, 6.953], [5.949, 9.39, 5.49], [5.244, 3.548, 8.226], [1.494, 7.579, 6.592], [2.373, 6.331, 4.392], [0.584, 0.968, 2.459], [7.14, 8.398, 8.451], [5.492, 3.103, 5.307], [0.067, 3.445, 3.06], [0.741, 3.38, 6.505], [10.992, 6.119, 10.497], [2.843, 2.202, 1.827], [1.945, 4.781, 9.659], [9.72, 8.057, 2.448], [3.769, 8.328, 5.394], [1.388, 8.556, 4.029], [10.017, 1.01, 0.346], [10.722, 3.88, 8.974], [6.577, 5.75, 8.188], [9.379, 4.59, 6.361], [8.785, 6.5, 9.171], [5.921, 4.512, 10.593], [2.672, 3.845, 3.682], [7.158, 5.088, 4.958], [10.998, 9.945, 1.238], [3.509, 4.824, 6.158], [1.345, 0.631, 11.095], [6.317, 3.53, 2.821], [5.843, 10.686, 1.931], [7.389, 1.17, 0.831]], "Si": [[3.276, 5.041, 4.557], [5.527, 4.941, 9.12], [4.233, 9.953, 5.473], [6.013, 4.235, 4.188], [0.384, 4.658, 10.093], [7.655, 6.932, 8.084], [8.699, 1.877, 0.175], [1.699, 2.139, 6.281], [9.654, 9.046, 1.175], [2.238, 7.8, 5.116], [8.535, 5.669, 5.576], [1.225, 10.551, 6.767], [10.075, 7.23, 9.778], [8.908, 6.652, 2.74], [0.169, 0.363, 1.023], [7.015, 10.723, 0.832], [2.91, 6.114, 9.979], [4.454, 9.942, 2.437], [1.289, 8.086, 8.125]]}}, "structure_relaxed_by_dft": {"cubic_cell_side_angstrom": 11.149, "positions_angstrom": {"Al": [[7.539, 9.913, 9.09], [10.354, 3.53, 7.291]], "Ge": [[10.416, 4.0, 1.64], [2.98, 0.895, 0.611], [6.573, 10.942, 6.092], [8.775, 0.976, 8.416], [1.593, 2.475, 3.12], [4.463, 3.446, 6.665]], "Na": [[2.346, 7.522, 2.103], [1.905, 2.31, 9.284], [1.64, 10.65, 3.831], [5.79, 7.492, 4.122], [4.124, 4.183, 1.472], [3.62, 0.084, 8.374], [6.231, 1.37, 3.4], [7.294, 4.719, 1.162], [5.425, 7.056, 0.886], [9.797, 0.848, 5.167], [10.455, 8.395, 4.891], [5.884, 2.204, 10.092]], "O": [[8.208, 6.943, 6.549], [10.873, 7.856, 8.546], [9.733, 5.562, 1.844], [7.599, 0.624, 5.045], [6.6, 10.237, 10.521], [9.298, 6.381, 4.314], [9.56, 1.92, 7.24], [1.528, 9.687, 8.148], [2.196, 7.397, 9.261], [1.212, 0.956, 7.324], [4.156, 10.579, 3.914], [3.241, 6.233, 0.37], [8.94, 3.244, 0.995], [4.212, 5.859, 9.041], [4.782, 5.321, 3.932], [1.648, 1.641, 4.719], [9.179, 10.614, 9.184], [11.061, 10.284, 5.923], [9.566, 8.27, 10.91], [8.324, 9.949, 1.371], [0.424, 3.798, 0.344], [7.371, 6.688, 2.354], [8.284, 2.082, 9.746], [3.248, 10.532, 1.472], [3.87, 1.334, 10.372], [4.505, 8.365, 2.382], [7.196, 0.112, 7.838], [4.847, 0.092, 6.46], [2.629, 10.415, 5.964], [3.198, 2.284, 6.942], [5.948, 9.391, 5.479], [5.256, 3.538, 8.217], [1.488, 7.562, 6.593], [2.379, 6.328, 4.388], [0.588, 0.98, 2.449], [7.133, 8.402, 8.441], [5.492, 3.093, 5.288], [0.075, 3.459, 3.068], [0.747, 3.385, 6.499], [10.973, 6.103, 10.499], [2.863, 2.197, 1.831], [1.946, 4.773, 9.647], [9.717, 8.06, 2.453], [3.766, 8.322, 5.412], [1.383, 8.55, 4.034], [10.008, 1.006, 0.34], [10.723, 3.859, 8.972], [6.568, 5.75, 8.164], [9.375, 4.596, 6.368], [8.766, 6.495, 9.167], [5.926, 4.508, 10.584], [2.678, 3.832, 3.693], [7.151, 5.089, 4.962], [11.0, 9.941, 1.228], [3.523, 4.829, 6.158], [1.352, 0.64, 11.076], [6.331, 3.528, 2.806], [5.833, 10.679, 1.935], [7.378, 1.18, 0.83]], "Si": [[3.281, 5.037, 4.555], [5.532, 4.935, 9.106], [4.222, 9.948, 5.472], [6.019, 4.232, 4.176], [0.387, 4.646, 10.09], [7.643, 6.934, 8.073], [8.693, 1.881, 0.17], [1.7, 2.137, 6.279], [9.651, 9.049, 1.179], [2.237, 7.79, 5.12], [8.531, 5.671, 5.575], [1.214, 10.546, 6.766], [10.057, 7.218, 9.781], [8.905, 6.655, 2.739], [0.174, 0.368, 1.01], [7.012, 10.724, 0.841], [2.913, 6.1, 9.972], [4.443, 9.93, 2.437], [1.281, 8.076, 8.126]]}}, "run_times": ["melt and quench on the learned potential PET-MAD-S 1.6 (with VASP's single points, to correct its pressure), 6 runs (98 to 102 atoms): 3,719 to 7,764 s each on 4 vCPUs (AMD EPYC, Intel Xeon).", "r²SCAN+rVV10 relaxation in VASP, 6 runs (98 to 102 atoms): 538 to 2,276 s each on 16 vCPUs (AMD EPYC, Intel Xeon).", "r²SCAN response to a field in VASP, 4 runs (98 to 102 atoms): 989 to 1,624 s each on 16 vCPUs (AMD EPYC, Intel Xeon).", "r²SCAN+rVV10 force constants in VASP, 4 runs (98 to 102 atoms): 736 to 1,202 s each on 16 vCPUs (AMD EPYC, Intel Xeon).", "r²SCAN+rVV10 elastic constants in VASP, 6 runs (98 to 102 atoms): 1,299 to 2,147 s each on 16 vCPUs (AMD EPYC, Intel Xeon).", "HSE06 levels in VASP, 4 runs (98 to 102 atoms): 195 to 409 s each on 16 vCPUs (AMD EPYC).", "r²SCAN optical spectrum in VASP, 4 runs (98 to 102 atoms): 697 to 1,074 s each on 16 vCPUs (AMD EPYC, Intel Xeon).", "r²SCAN response to a field in VASP (again, by damped steps, as the Born charges had missed their sum rule) (101 atoms): 2,657 s on 16 vCPUs (AMD EPYC)."]}